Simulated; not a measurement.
{"formula": "BiAsN", "space_group": "C2/m", "property": "refractive index and optical absorption", "method": {"name": "r²SCAN with spin–orbit coupling, by independent particles, with the shift that would give HSE06's gap without the coupling, and without excitons, local fields or phonons", "program": "dft", "known_error": "In our tests it missed 15 measured gaps of compounds of Tl, Pb or Bi by 0.4 eV on average, mostly too low, and eight refractive indices were 4% too high."}, "notes": ["Each transition is smeared by 0.1 eV, which limits how well an onset is placed.", "Local fields would lower the index and the absorption most for light polarised perpendicular to its layers. In our tests on four layered semiconductors, that index less the one within the layers was 0.2 to 0.6 too high, so a large birefringence may be half the real one, and a small one many times too small or of the wrong sign.", "The remaining notes are on the crystal's structure and ground state.", "The ground state's two gaps alone don't show whether spin–orbit coupling has inverted the bands.", "Without spin–orbit coupling, the gap in r²SCAN+rVV10 of a compound of Pb, Bi or Po can be far wider than the real one, as it is in PbTe and Bi₂Te₃."], "caution": "Some of these results are doubtful; see the notes after them.", "values": {"refractive_index_at_long_wavelengths": 10.55, "electronic_permittivity": 140, "refractive_index_at_589_nm": 1.5, "refractive_index_at_589_nm_by_polarisation": {"along a": 0.81, "along b": 0.84, "perpendicular to the ab plane": 2.86}, "birefringence_at_long_wavelengths": 11.441, "birefringence_at_589_nm": 2.041, "abbe_number": null, "onset_of_direct_absorption_at_1_per_μm_eV": 0.4, "onset_above_band_gap_eV": 0.15, "onset_of_direct_absorption_at_10_per_μm_eV": 0.4, "direct_absorption_at_589_nm_per_μm": 74, "efficiency_of_an_ideal_solar_cell_0.5_μm_thick_by_direct_absorption_percent": 2.9}, "structure": {"cell": {"a": 5.995, "b": 6.018, "c": 9.43, "beta": 96.55}, "sites": [["Bi", "4i", 0.2275, 0, 0.3691], ["As", "4i", 0.2785, 0, 0.6608], ["N", "4i", 0.0903, 0, 0.0177]], "relaxed_in": "r²SCAN+rVV10", "starting_structure": "a calculated one from the Alexandria database"}, "ground_state": {"method": "r²SCAN+rVV10", "program": "dft", "energy_above_hull_meV_per_atom": 137, "magnetic_order": "none"}, "notes_on_the_results": {"notes": ["The value of refractive_index_at_long_wavelengths lies beyond what a crystal can have, so it's doubtful.", "The value of electronic_permittivity lies beyond what a crystal can have, so it's doubtful.", "Every transition is moved up by 0.07 eV, which without the coupling would make the least direct gap 0.36 eV, as in HSE06. The coupling widens r²SCAN's least direct gap by 0.04 eV, to 0.33 eV, which the shift makes 0.40 eV. It narrows r²SCAN's band gap by 0.07 eV, and the same change turns the 0.32 eV in HSE06 into 0.25 eV.", "Some polarisation reaches 1 per μm at 0.40 eV, and at 1.23 eV all of them do, a spread of 0.84 eV. The first polarisation lies along a and the last perpendicular to the ab plane, 90° apart.", "Up to 7 eV, the mean ε₂, smoothed by 0.1 eV, has peaks of 259 at 0.6 eV, 14 at 1.8 eV and 5.3 at 5.3 eV.", "Light of 589 nm lies above the direct gap, so the index there is the real part of a complex one, which we haven't tested and which can change fast with the wavelength. The mean index doesn't rise from 656 nm to 486, where it is 2.27 and 1.44, so it has no Abbe number.", "The mean indices, the absorption, its onsets and the efficiency are from n and k averaged over the three principal polarisations, whose permittivities are the eigenvalues of the complex tensor. The electronic permittivity is the mean of those eigenvalues in the static limit, and so needn't be the mean index squared. At 589 nm the three polarisations have indices of 0.81, 0.84 and 2.86, and coefficients 4πk/λ of 104, 102 and 17 per μm. The onsets that are given for single polarisations are for linear ones, which needn't be these. Where the polarisations differ much, a real film or powder can be far from their mean, depending on its grains' size and orientation. For the first polarisation, ε₁ is negative, and a flat face would reflect 88% of the light, so the coefficient says how fast light dies away inside the crystal, and not how much of a beam is absorbed. For the second polarisation, ε₁ is negative, and a flat face would reflect 87% of the light, so the coefficient says how fast light dies away inside the crystal, and not how much of a beam is absorbed. Strong transitions at lower photon energies push at least one polarisation's ε₁ near or below zero there. Local fields and those transitions' lifetimes would move and weaken that resonance, so the values at this wavelength are only rough.", "Sunlight (AM1.5G) offers 69.0 mA/cm² above the band gap of 0.25 eV, of which a film 500 nm thick on a mirror, with no reflection at its front, absorbs 67.0 by direct transitions. With only the radiative loss of a perfect absorber with that gap, a film's efficiency would be 2.9%.", "Part of the solar current comes from photon energies at which a polarisation has a negative ε₁, and a flat face would reflect over 90% of its light. Leaving those k out would lower the efficiency from 2.9 to 1.8%.", "Without the coupling, by the same functional and shift, absorption would reach 1 per μm at 0.36 eV, which is 0.04 eV above its band gap of 0.32 eV; the spread between polarisations would be 1.09 eV; the index at 589 nm would be 0.97; a film's efficiency would be 5.9%. There is absorption at 589 nm without the coupling too, but no mean is given, since a polarisation then has a negative ε₁.", "The onsets share the error of HSE06's gap. In our tests on 27 semiconductors to which it gave under 1 eV, HSE06 missed the measured gap by 0.2 eV on average.", "The remaining notes are on the crystal's structure and ground state.", "Started from a learned potential's guess instead, DFT relaxes the crystal into another form, with space group C2/m and 27.15 Å³ per atom, which is 12 meV per atom lower, and which the energy above the hull doesn't count."]}, "run_times": {"this_property": ["r²SCAN single point, 2 runs (6 atoms): 8 s (64 k-points) and 31 s (256 k-points) on 4 vCPUs (Intel Xeon).", "r²SCAN single point with band energies (6 atoms, 135 k-points, bands at 222 k-points): 8 s on 16 vCPUs (AMD EPYC).", "r²SCAN single point with band energies, 5 runs (6 atoms, 135 k-points): from 18 s (bands at 27 k-points) to 32 s (bands at 103 k-points) on 4 vCPUs (Intel Xeon), summing to 2.1 min.", "HSE06 single point with band energies, 6 runs (6 atoms, 120 k-points): from 18 s (bands at 10 k-points) to 30 s (bands at 15 k-points) on 16 vCPUs, summing to 2.1 min.", "r²SCAN+SOC single point with band energies (6 atoms, 96 k-points, with a search for the band edges over many further k-points): 64 s on 16 vCPUs (AMD EPYC).", "r²SCAN+SOC ground state and band symmetries (6 atoms, 144 k-points): 20 s on 16 vCPUs (AMD EPYC).", "r²SCAN+SOC single point with independent-particle optics (6 atoms, 128 k-points, 3,456-point k-mesh for the optics, 132 bands): 3.6 min on 16 vCPUs (AMD EPYC).", "r²SCAN single point with independent-particle optics (6 atoms, 128 k-points, 3,456-point k-mesh for the optics, 66 bands): 43 s on 16 vCPUs (Intel Xeon).", "r²SCAN single point with independent-particle optics (6 atoms, 180 k-points, 66 bands, k·p interpolation between the k-points): 65 s on 4 vCPUs (Intel Xeon).", "Together these used 2.4 vCPU-hours."]}}